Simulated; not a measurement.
{"formula": "ZnTi(BO3)2", "space_group": "P2_1/c", "property": "point defect", "of": {"defect": "Zn vacancy"}, "method": {"name": "DD-RSH-CAM supercell at one k-point, with the atoms held where r²SCAN left them after a search in PBEsol, and corrected for its size", "program": "VASP 6.6.1, with our DFT code for the band gap and the permittivities, and pydefect 0.10.1 for the correction"}, "notes": ["Charges from +2 to −2 were calculated, in a supercell of 120 atoms whose images lie 10.5 Å apart. There, at one mean-value k-point, away from Γ, VASP relaxed 40 defect structures with PBEsol, and then, with r²SCAN, the best at each charge that the defect held. A relaxation stops, often at its first step in the second functional, once it is predicted to gain under 4 meV more in the first or 8 meV in the second, and that gain is counted. One that runs out of steps may have up to 50 meV left. The size correction (after Kumagai and Oba) uses a static permittivity of 17 to 26 by axis.", "At a charge of 0 or above, the vacancy's holes can bond the anions around it in many ways. So further starting structures brought those anions together, or moved one towards the empty site. The most promising new structures, if any, were also relaxed in r²SCAN, and count where it finds them clearly lower. A still lower one isn't ruled out.", "Only the nearest neighbours are listed, so longer bonds may be left out.", "The remaining notes are on the crystal's structure and ground state.", "In a wide-gap oxide of Ti, V, Nb, Ta, Mo or W, the gap in r²SCAN is typically 0 to 15% below the measured edge of absorption, by our tests."], "caution": "Some of these results are doubtful; see the notes after them.", "values": {"host_band_gap_eV": 5.96, "stable_charges": null, "transition_levels": [{"charges": "+2/+1", "above_valence_band_eV": 1.55, "below_conduction_band_eV": 4.41}, {"charges": "+1/-1", "above_valence_band_eV": null, "below_conduction_band_eV": null}, {"charges": "-1/-2", "above_valence_band_eV": 2.02, "below_conduction_band_eV": 3.94}]}, "structure": {"cell": {"a": 4.433, "b": 5.65, "c": 8.614, "beta": 119.54}, "sites": [["Zn", "2a", 0, 0, 0], ["Ti", "2d", 0.5, 0, 0.5], ["B", "4e", 0.2483, 0.1294, 0.7472], ["O", "4e", 0.0642, 0.6735, 0.904], ["O", "4e", 0.2742, 0.1959, 0.9081], ["O", "4e", 0.4766, 0.5385, 0.7628]], "relaxed_in": "r²SCAN", "starting_structure": "a calculated one from the Open Quantum Materials Database"}, "ground_state": {"method": "r²SCAN", "program": "our DFT code", "energy_above_hull_meV_per_atom": 72, "magnetic_order": "none"}, "notes_on_the_results": {"notes": ["VASP then ran DD-RSH-CAM on five of the defect's structures and on the perfect cell, with the atoms held. Those are the states that were stable in r²SCAN or might become so, and the hybrid hasn't tested any other charge. The valence-band top is the perfect cell's highest level, moved by r²SCAN's step from its k-point to the true top, and the gap of 6.0 eV is DD-RSH-CAM's by our DFT code. DD-RSH-CAM's share of exact exchange falls from 100% at short range to 23% at long range, which is the inverse of the crystal's electronic permittivity, and is half way between at 0.3 Å. Where a band edge is made of d levels whose shell isn't full, DD-RSH-CAM's gap can be far too wide: by 1 to 3 eV in the monoxides from MnO to NiO (Liu et al., 2020, J. Phys.: Condens. Matter 32, 015502). In our tests it is 0.7 eV too wide in TiO₂, whose shell is empty, and in LiCoO₂, whose cobalt has no moment, it is 6.5 eV where HSE06 gives 4.2.", "The study in r²SCAN has these doubts. The closed shell at a charge of 0 came out unstable beside a stable open one, from whose structure it wasn't started. So a lower form or spin of it may have been missed, and its energy and levels aren't settled. With the Fermi level at the valence-band top, Ti on Zn's site and a distant vacancy of Ti together cost 3.2 eV less, so there this vacancy may turn into such a pair. By this method a hole also traps itself in the perfect crystal, by 0.75 eV, so no more than the rest of its depth binds it to the defect. The hybrid ran only on its structures, so a level beside a charge of 0 isn't settled here either.", "As the Fermi level rises through the gap, the defect's charge seems to go from +2 to +1, then −1, then −2. (+2/+1) lies 1.55 eV above the valence-band top and 4.41 eV below the conduction-band bottom. (+1/−1) isn't settled, and came out 2.02 eV above the valence-band top and 3.94 eV below the conduction-band bottom. It takes more than one electron at once (negative U), and there the charge 0 lies 0.65 eV higher. (−1/−2) lies 2.02 eV above the valence-band top and 3.94 eV below the conduction-band bottom.", "Counting from the valence-band top, the study from r²SCAN's energies, in HSE06's gap of 4.4 eV, has (+2/+1) at 0.68 eV; (+1/−1) at 1.01 eV; (−1/−2) at 1.15 eV. That puts (+2/+1) 3.70 eV, (+1/−1) 3.37 eV and (−1/−2) 3.24 eV below HSE06's conduction-band bottom. That study's energy at a charge of −1 isn't plain r²SCAN's, whose self-interaction tends to spread a carrier. The trapped hole's energy is taken from its orbital, as calculated in the same structure without that carrier. Not all of that study's levels are settled.", "At a charge of −2, its 6 nearest O (at first 2.07 to 2.22 Å away) move about 0.15 Å outwards. At a charge of −1, with one unpaired electron and 73% of the atoms' spin on one O, its 6 nearest O (at first 2.07 to 2.22 Å away) move about 0.15 Å outwards. At a charge of +1, with one unpaired electron and 92% of the atoms' spin on two O, one B atom nearby moves 1.5 Å away from the site, and then has 3 O at 1.34 to 1.46 Å, while one other B atom moves 0.8 Å, and two O have formed a bond of 1.33 Å. At a charge of +2, one B atom nearby moves 1.5 Å away from the site, and then has 3 O at 1.34 to 1.46 Å, and 3 atoms have between them formed 2 O–O bonds of 1.39 to 1.51 Å.", "At a charge of +1, DD-RSH-CAM leaves a force of 2.4 eV/Å, net of any in the perfect cell, on an atom, so that state might gain up to some tenths of an eV by relaxing. With self-interaction taken out, the study in r²SCAN traps a hole 1.15 eV from the valence-band top, at a charge of −1. Methods can differ by half an eV or more on such a carrier, even on one structure.", "In the study in r²SCAN, the last hole at a charge of +2 is bound hardly more deeply, if at all, than one that traps itself in the perfect crystal, which gains 0.75 eV with its self-interaction avoided. So it may belong or pass to the host, and that charge may not be stable."], "on_the_method": {"known_error": "This sort of defect wasn't checked systematically, but donors' levels deeper than 0.1 eV were 0.4 eV from measured ones on average, and anion vacancies' 0.2 eV."}}, "run_times": {"this_property": ["Our DFT code, r²SCAN DFPT permittivity and Born charges with their ground state (20 atoms, 48 k-points, further k-points of its own for the field's response): 12 s on 16 vCPUs (Intel Xeon).", "Our DFT code, RPA@r²SCAN dielectric matrix at one q-point with its ground state (20 atoms, 4 k-points, 783 empty bands, 150 eV screening cutoff): 29 s on 16 vCPUs (Intel Xeon).", "Our DFT code, DD-RSH-CAM single point (20 atoms, 36 k-points): 38 s on 16 vCPUs (Intel Xeon).", "Our DFT code, DD-RSH-CAM's screened stand-in single point with band energies (20 atoms, 36 k-points, bands at 5 k-points): 97 s on 16 vCPUs (Intel Xeon).", "Our DFT code, r²SCAN single point (20 atoms, 48 k-points): 5 s on 4 vCPUs (AMD EPYC).", "Our DFT code, HSE06 single point with band energies (20 atoms, 36 k-points, bands at 5 k-points): 2.6 min on 16 vCPUs (Intel Xeon).", "Our DFT code, r²SCAN single point with band energies (20 atoms, 96 k-points, bands at 4 k-points): 15 s on 4 vCPUs (Intel Xeon).", "Our DFT code, r²SCAN DFPT Γ-point phonons, permittivity and Born charges with their ground state (20 atoms, 48 k-points, further k-points of its own for the field's response): 46 s on 16 vCPUs (Intel Xeon).", "pydefect, finite-size charge corrections, 46 runs: 2 to 11 s each on 4 vCPUs (AMD EPYC), summing to 2.2 min.", "Its runs, timed or not, include those on the perfect crystal, and the semilocal search for the defect's structures."]}}